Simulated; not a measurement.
{"formula": "MnCoNiSb", "space_group": "F-43m", "property": "plasma frequency and Fermi velocity", "method": {"name": "r²SCAN", "program": "The DFT code and BoltzTraP2 26.3.1", "known_error": "In our tests on 28 metals, its plasma frequencies missed the measured ones by 13% in the median and were mostly too high, most of all in the magnets Fe and FeSn, at 1.7 and 2.6 times the measured."}, "notes": ["BoltzTraP2 interpolated the bands from 120 irreducible k-points. The sums over the Fermi surface are at 300 K, without spin–orbit coupling. The plasma frequency is Drude's, unscreened. All electrons are taken to have one mean free path λ, which isn't calculated. Correlations that make electrons heavier are left out.", "These are the figures of the magnetic order that is given, and can change much with that order.", "The remaining notes are on the crystal's structure and ground state.", "r²SCAN puts the magnetic metals Cr, Fe and Co too low in energy beside many of their compounds, so one that has been made can seem unstable, most of all where that element is among its competing phases.", "r²SCAN can give a metal moments that are too large, or that the real one lacks, and can choose the wrong order."], "structure": {"cell": {"a": 6.058}, "sites": [["Mn", "4a", 0, 0, 0], ["Co", "4c", 0.25, 0.25, 0.25], ["Ni", "4d", 0.75, 0.75, 0.75], ["Sb", "4b", 0.5, 0.5, 0.5]], "relaxed_in": "r²SCAN", "starting_structure": "a calculated one from the Open Quantum Materials Database"}, "values": {"plasma_frequency_eV": 4.84, "rms_fermi_velocity_1e5_m_per_s": 4.8, "resistivity_times_mean_free_path_1e-16_ohm_m2": 13.2, "spin_polarisation_of_current_percent": 72}, "ground_state": {"method": "r²SCAN", "program": "dft", "energy_above_hull_meV_per_atom": 171, "magnetic_order": "ferromagnetic"}, "notes_on_the_results": {"notes": ["The mean plasma frequency is 4.49 eV for the majority spin and 1.81 eV for the minority spin, which add in squares. In these sums the two spins have 0.14 and 0.40 states per eV and atom, with root-mean-square velocities of 8.71 and 2.09 × 10⁵ m/s. With one relaxation time, the current's spin polarisation is 72%, in favour of the majority spin."]}, "run_times": {"this_property": ["r²SCAN single point with band energies, 3 runs (4 atoms, 16×16×16 k-mesh, spin-polarised): from 28 s (bands at 56 k-points) to 73 s (bands at 320 k-points) on 4 vCPUs (Intel Xeon), summing to 2.4 min.", "BoltzTraP2, band interpolation and Boltzmann transport, 2 runs (4 atoms, 5 bands): 11 s (120 irreducible k-points) and 14 s (56 irreducible k-points) on 4 vCPUs (AMD EPYC).", "Together these used 11 vCPU-minutes."]}}